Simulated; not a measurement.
{"material": "amorphous Ti₃₀Ga₂₉Ge₂₁Si₂₀ oxide", "family": "optical oxide films and glasses", "design": {"base": "Ti", "second": "Ge", "second_percent": 21, "third": "Ga", "third_percent": 29, "fourth": "Si", "fourth_percent": 20}, "nominal_atomic_percent": {"Ga": 10.16, "Ge": 7.36, "O": 64.97, "Si": 7.01, "Ti": 10.51}, "method": "One cell of this glass, which learned potentials quenched from the melt and DFT then relaxed. One cell's values scatter about the glass's. Springs kept the hot anions from pairing. So fast a quench leaves more disorder than a real glass has, and the composition may really crystallise or unmix. VASP then calculated the cells in r²SCAN+rVV10 at one k-point, without spin. A cell counts as relaxed if no force is over 0.15 eV/Å. A learned potential proposes how the ions follow a strain or a field, and directions in which it slides are pinned. That can leave one cell's modulus a fifth too high. The moduli are Voigt's averages, an upper bound. Neighbours are counted within 1.32 times the cation's usual distance to its three nearest anions, and their means are over the cations. The mean bond length averages each kind of bond's median. The formation energy is from the elements' crystals and molecules, whose runs had their own cutoff and k-meshes, with no correction. The electrons' responses are plain r²SCAN's. The spectrum is of independent electrons on a finer mesh, with the empty bands raised by HSE06's shift. Tauc's line is fitted where α is 30,000 to 200,000 per cm, and no gap is given where it ends well below the cells' lowest transitions. The index is at 633 nm, from ε∞ in a finite field, with that spectrum's dispersion.", "check_against_measurements": {"summary": "Against measurements on dense films and bulk glasses of oxides and oxynitrides, this method's mean error, and its root-mean-square error in a change, were: density 1% low and 5% (45 cases); Young's modulus 18% low and 21% (29 cases); index 1% high and 3% (34 cases); dielectric constant κ 3% low and 37% (76 cases); Tauc gap 13% low and 23% (31 cases, and 1 with no value). Over amorphous materials of all sorts, they were 1% high and 2% for 50 bond lengths, and 1% high and 13% for 53 coordination numbers. No formation energy or thermal conductivity was compared.", "properties": {"density": {"bar": "met", "least_change_taken_as_resolved": "12%"}, "Young's modulus": {"bar": "missed, with an error in a change of 21% (23% among films), against a bar of 11% and 64% for predicting no change", "least_change_taken_as_resolved": "26%"}, "refractive index": {"bar": "missed, with an error in a change of 4.1% among films, against a bar of 3.5% and 19% for predicting no change", "least_change_taken_as_resolved": "7%"}, "dielectric constant κ": {"bar": "missed, with an error in a change of 37% (45% among films), against a bar of 15% and 90% for predicting no change", "least_change_taken_as_resolved": "57%"}, "Tauc gap": {"bar": "missed, with an error in a change of 23%, against a bar of 9% and 39% for predicting no change", "least_change_taken_as_resolved": "26%"}, "mean bond length": {"bar": "missed, with an error in a change of 2.7% among films, against a bar of 2% and 22% for predicting no change", "least_change_taken_as_resolved": "4%"}, "mean coordination number": {"bar": "missed, with an error in a change of 13% (15% among films), against a bar of 10% and 69% for predicting no change", "least_change_taken_as_resolved": "17%"}}}, "atoms_in_the_cell": {"Ga": 10, "Ge": 7, "O": 65, "Si": 7, "Ti": 11}, "density_g_per_cm3": 3.775, "youngs_modulus_gpa": 83.517, "mean_coordination": 4.543, "mean_bond_length_angstrom": 1.83, "formation_energy_ev_per_atom": -2.533, "static_dielectric_constant": 9.628, "refractive_index": 1.852, "tauc_gap_ev": 4.363, "bulk_modulus_gpa": 53.848, "shear_modulus_gpa": 33.635, "electronic_dielectric_constant": 3.317, "hse06_gap_between_levels_at_gamma_ev": 4.551, "failures": [], "structure_from_the_learned_potential": {"cubic_cell_side_angstrom": 10.96, "positions_angstrom": {"Ga": [[10.703, 6.435, 3.91], [3.465, 1.797, 4.637], [8.26, 1.963, 9.797], [1.503, 8.549, 5.676], [9.573, 7.963, 1.415], [1.646, 7.802, 2.325], [0.594, 2.239, 10.861], [3.722, 8.127, 0.051], [10.882, 2.021, 7.904], [0.265, 9.924, 8.6]], "Ge": [[5.86, 7.31, 4.327], [6.881, 6.2, 6.993], [8.237, 9.709, 9.809], [1.642, 4.704, 1.57], [5.832, 3.608, 0.225], [3.372, 2.916, 9.339], [9.761, 2.728, 2.949]], "O": [[4.223, 3.014, 10.879], [1.567, 9.738, 1.948], [9.418, 9.658, 8.587], [1.078, 5.889, 2.73], [5.692, 1.615, 2.253], [1.141, 0.629, 8.217], [1.656, 2.918, 9.528], [0.111, 3.535, 6.959], [3.287, 7.214, 9.32], [3.8, 4.436, 8.561], [9.926, 0.972, 6.714], [4.72, 10.438, 7.069], [1.668, 5.508, 10.95], [2.614, 1.51, 6.206], [0.839, 7.989, 4.038], [8.062, 6.378, 8.248], [3.236, 4.387, 2.137], [3.251, 7.463, 1.647], [0.119, 9.522, 6.499], [9.248, 6.682, 2.77], [3.883, 1.378, 8.563], [0.065, 0.07, 4.338], [5.917, 4.48, 1.751], [8.717, 3.732, 5.69], [0.768, 7.262, 9.109], [8.468, 3.748, 9.26], [0.304, 7.537, 0.818], [10.321, 1.236, 2.158], [10.808, 3.295, 4.226], [8.123, 0.18, 10.879], [3.117, 9.795, 10.736], [0.422, 9.865, 10.439], [5.995, 9.438, 1.035], [7.223, 10.654, 2.884], [2.827, 9.868, 5.548], [6.149, 4.816, 9.898], [6.663, 9.583, 9.037], [9.999, 5.759, 10.339], [7.68, 6.015, 0.665], [4.248, 3.386, 4.427], [8.405, 1.75, 3.596], [10.157, 1.824, 9.673], [1.57, 0.891, 0.732], [2.087, 9.333, 8.215], [4.79, 0.407, 4.573], [8.303, 8.349, 0.069], [8.907, 4.015, 2.146], [8.827, 10.176, 5.028], [5.379, 6.731, 7.738], [6.855, 4.643, 4.001], [2.304, 1.424, 3.305], [10.506, 5.619, 5.454], [2.117, 7.214, 6.764], [5.282, 7.136, 10.731], [4.535, 6.199, 4.191], [9.713, 9.517, 2.283], [7.143, 7.082, 5.507], [7.093, 2.39, 0.273], [7.067, 1.289, 8.511], [5.362, 0.471, 10.5], [0.507, 3.387, 1.371], [6.611, 7.208, 2.716], [5.218, 8.85, 4.777], [6.458, 4.552, 6.618], [6.523, 2.286, 5.264]], "Si": [[7.143, 3.756, 5.383], [2.115, 7.705, 8.288], [10.19, 10.692, 5.762], [1.694, 10.265, 0.342], [0.446, 6.479, 10.49], [10.302, 4.023, 5.645], [4.452, 10.04, 5.49]], "Ti": [[6.489, 1.181, 3.766], [8.281, 5.365, 9.772], [4.65, 4.613, 3.257], [4.732, 5.883, 9.142], [9.035, 10.787, 3.296], [7.75, 5.356, 2.373], [6.417, 0.398, 0.929], [2.777, 0.275, 7.419], [1.016, 0.446, 2.761], [6.567, 7.792, 0.89], [5.73, 0.195, 8.694]]}}, "structure_relaxed_by_dft": {"cubic_cell_side_angstrom": 10.93, "positions_angstrom": {"Ga": [[10.666, 6.432, 3.908], [3.443, 1.814, 4.631], [8.222, 1.959, 9.761], [1.488, 8.529, 5.663], [9.562, 7.952, 1.396], [1.661, 7.772, 2.325], [0.571, 2.204, 10.852], [3.719, 8.085, 0.045], [10.871, 2.036, 7.899], [0.249, 9.877, 8.575]], "Ge": [[5.863, 7.297, 4.326], [6.887, 6.208, 6.988], [8.188, 9.671, 9.772], [1.631, 4.683, 1.579], [5.8, 3.599, 0.238], [3.341, 2.903, 9.317], [9.778, 2.738, 2.9]], "O": [[4.183, 3.009, 10.865], [1.586, 9.702, 1.943], [9.369, 9.603, 8.548], [1.079, 5.871, 2.74], [5.662, 1.626, 2.243], [1.132, 0.614, 8.215], [1.62, 2.905, 9.505], [0.174, 3.532, 6.932], [3.28, 7.175, 9.284], [3.776, 4.415, 8.522], [9.888, 0.986, 6.718], [4.69, 10.406, 7.048], [1.676, 5.468, 10.917], [2.573, 1.506, 6.191], [0.821, 7.99, 4.023], [8.034, 6.413, 8.274], [3.222, 4.352, 2.139], [3.281, 7.428, 1.66], [0.099, 9.5, 6.485], [9.218, 6.671, 2.755], [3.86, 1.372, 8.535], [0.052, 0.096, 4.337], [5.9, 4.468, 1.771], [8.731, 3.69, 5.702], [0.763, 7.227, 9.072], [8.436, 3.747, 9.221], [0.329, 7.511, 0.81], [10.309, 1.218, 2.122], [10.806, 3.314, 4.197], [8.085, 0.171, 10.85], [3.115, 9.754, 10.686], [0.413, 9.831, 10.416], [5.982, 9.414, 1.021], [7.188, 10.638, 2.882], [2.814, 9.839, 5.509], [6.12, 4.79, 9.864], [6.604, 9.538, 9.017], [9.969, 5.738, 10.334], [7.642, 5.997, 0.659], [4.282, 3.377, 4.426], [8.399, 1.761, 3.548], [10.113, 1.811, 9.661], [1.588, 0.882, 0.727], [2.084, 9.291, 8.172], [4.766, 0.424, 4.56], [8.272, 8.314, 0.061], [8.882, 4.008, 2.106], [8.783, 10.172, 5.013], [5.36, 6.725, 7.698], [6.889, 4.651, 4.011], [2.296, 1.432, 3.286], [10.464, 5.624, 5.461], [2.115, 7.169, 6.722], [5.278, 7.095, 10.686], [4.532, 6.186, 4.214], [9.699, 9.509, 2.266], [7.163, 7.087, 5.498], [7.068, 2.385, 0.278], [7.031, 1.279, 8.472], [5.327, 0.481, 10.47], [0.474, 3.373, 1.39], [6.591, 7.18, 2.705], [5.239, 8.852, 4.754], [6.481, 4.55, 6.625], [6.536, 2.279, 5.264]], "Si": [[7.162, 3.75, 5.388], [2.111, 7.661, 8.247], [10.144, 10.683, 5.756], [1.698, 10.228, 0.336], [0.454, 6.445, 10.458], [10.308, 4.019, 5.633], [4.437, 10.02, 5.467]], "Ti": [[6.469, 1.204, 3.758], [8.252, 5.359, 9.765], [4.629, 4.617, 3.251], [4.719, 5.855, 9.096], [9.003, 10.775, 3.279], [7.737, 5.344, 2.38], [6.384, 0.395, 0.93], [2.753, 0.269, 7.405], [1.017, 0.427, 2.758], [6.548, 7.756, 0.879], [5.692, 0.19, 8.671]]}}, "run_times": ["melt and quench on the learned potential PET-MAD-S 1.6 (with VASP's single points, to correct its pressure), 6 runs (97 to 100 atoms): 3,817 to 7,895 s each on 4 vCPUs (AMD EPYC, Intel Xeon).", "r²SCAN+rVV10 relaxation in VASP, 6 runs (97 to 100 atoms): 999 to 3,384 s each on 16 vCPUs (AMD EPYC, Intel Xeon).", "r²SCAN response to a field in VASP, 4 runs (97 to 100 atoms): 1,052 to 2,341 s each on 16 vCPUs (AMD EPYC, Intel Xeon).", "r²SCAN+rVV10 force constants in VASP, 4 runs (97 to 100 atoms): 1,292 to 1,660 s each on 16 vCPUs (AMD EPYC, Intel Xeon).", "r²SCAN+rVV10 elastic constants in VASP, 6 runs (97 to 100 atoms): 1,808 to 5,322 s each on 16 vCPUs (AMD EPYC, Intel Xeon).", "HSE06 levels in VASP, 4 runs (97 to 100 atoms): 279 to 521 s each on 16 vCPUs (AMD EPYC).", "r²SCAN optical spectrum in VASP, 4 runs (97 to 100 atoms): 505 to 1,067 s each on 16 vCPUs (AMD EPYC, Intel Xeon).", "r²SCAN response to a field in VASP (again, by damped steps, as the Born charges had missed their sum rule), 2 runs (100 atoms): 3,302 to 3,334 s each on 16 vCPUs (AMD EPYC)."]}